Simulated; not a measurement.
{"formula": "Mg2SnBr6", "space_group": "P-31m", "property": "Bader charges", "method": {"name": "r²SCAN+rVV10, with Bader's analysis of the density", "program": "our DFT code", "known_error": "In our tests on over 100 crystals, our DFT code's and VASP's mean charges of an element differed by 0.01 e in the median, and by about 0.3 e at most, in perchlorates, where our DFT code's match a calculation with all the electrons."}, "notes": ["A Bader charge is not an oxidation state: in a salt it's usually smaller, and in an alloy it also counts how the atoms share the space.", "Our own script averages the atoms' charges, and gives any maximum of the density on a bond between two like atoms of a non-metal or metalloid to those atoms.", "The values leave out spin–orbit coupling.", "The remaining notes are on the crystal's structure and ground state.", "The gap of a halide in r²SCAN+rVV10 is typically 25 to 35% too narrow, by our tests."], "structure": {"cell": {"a": 6.93, "c": 6.344}, "sites": [["Mg", "2c", "1/3", "2/3", 0], ["Sn", "1a", 0, 0, 0], ["Br", "6k", 0.3642, 0, 0.243]], "relaxed_in": "r²SCAN+rVV10", "starting_structure": "a calculated one from the Alexandria database"}, "values": {"mean_charges_e": {"Mg": 1.71, "Sn": 1.18, "Br": -0.77}, "mean_basin_volumes_Å3": {"Mg": 6.0, "Sn": 22.9, "Br": 37.8}}, "ground_state": {"method": "r²SCAN+rVV10", "program": "our DFT code", "energy_above_hull_meV_per_atom": 35, "magnetic_order": "none"}, "run_times": {"this_property": ["Our DFT code, r²SCAN+rVV10 single point with Bader charges (9 atoms, 150 k-points): 16 s on 4 vCPUs (Intel Xeon)."]}}